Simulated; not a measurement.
{"formula": "YB", "space_group": "P4/mmm", "property": "relaxed structure and formation energy", "method": {"name": "r²SCAN", "program": "dft", "known_error": "On alloys and other crystals with few anions or none in our tests, it missed measured formation enthalpies by 0.05 eV per atom and volumes by 1.5% on average. Its competing phases and elements may have used any of our builds. Put on one zero, their energies agreed within 0.13 meV per atom in nine of ten, but about one magnetic run in fifty ended in another state."}, "notes": ["A learned potential took the relaxation's first steps, and DFT finished it. No distortion of lower symmetry was looked for, except any that an order of spins or orbitals brings, so the crystal may be unstable against one.", "The hull is built from a list of measured and predicted phases of these elements, in the same method. Most of those were relaxed by a learned potential and then loosely by DFT, which in a few left the potential's cell as it was.", "In our tests the cohesive energies of 22 transition metals missed by 0.4 eV per atom on average, and a compound carries its elements' errors in proportion.", "The states at the Fermi level are averaged over about 0.1 eV.", "A label such as Y1 counts that element's sites, in the structure's order.", "r²SCAN can give a metal moments that are too large, or that the real one lacks, and can choose the wrong order."], "structure": {"cell": {"a": 9.51, "c": 3.273}, "sites": [["Y", "4j", 0.332, 0.332, 0], ["Y", "4m", 0.2932, 0, 0.5], ["B", "4n", 0.0952, 0.5, 0], ["B", "4o", 0.1792, 0.5, 0.5]], "relaxed_in": "r²SCAN", "before_relaxation": {"source": "a calculated one from the Alexandria database", "space_group": "P4/mmm", "cell": {"a": 9.499, "c": 3.263}, "sites": [["Y", "4j", 0.3301, 0.3301, 0], ["Y", "4m", 0.2891, 0, 0.5], ["B", "4n", 0.0959, 0.5, 0], ["B", "4o", 0.1772, 0.5, 0.5]]}}, "values": {"formation_energy_eV_per_atom": -0.375, "energy_above_hull_meV_per_atom": 97, "cohesive_energy_eV_per_atom": 5.53, "band_gap_eV": 0.0, "states_at_fermi_level_per_eV_per_atom": 0.35, "unenhanced_sommerfeld_coefficient_mJ_per_K2_per_mol_of_atoms": 0.82, "density_g_per_cm3": 4.47, "volume_Å3_per_atom": 18.5, "magnetic_order": "ferromagnetic", "kind_of_order_is_decided_in_this_method": true, "net_moment_μB_per_formula_unit": 0.2, "dimensions_of_bonding": 3, "is_polar": false, "nearest_neighbours_Å": {"B–B": 1.81, "Y–B": 2.6}, "neighbours": {"Y1": "6 B (4 at 2.71 and 2 at 2.76 Å) and 8 Y (2 at 3.19, 2 at 3.27 and 4 at 3.58 Å)", "Y2": "6 B (2 at 2.60 and 4 at 2.71 Å) and 6 Y (2 at 3.27 and 4 at 3.58 Å)", "B1": "3 B (1 at 1.81 and 2 at 1.82 Å) and 6 Y (4 at 2.71 and 2 at 2.76 Å)", "B2": "2 B at 1.82 Å (128° apart) and 6 Y (2 at 2.60 and 4 at 2.71 Å)"}, "lowest_mixture_of_other_formulas": [{"formula": "YB2", "space_group": "P6/mmm", "share_of_atoms": 0.75, "formation_energy_eV_per_atom": -0.629, "structure_is_from": "the Materials Project"}, {"formula": "Y", "share_of_atoms": 0.25}], "energy_above_that_mixture_meV_per_atom": 97}, "notes_on_the_results": {"notes": ["The formation energy is relative to hcp Y (ferromagnetic in r²SCAN, unlike the real metal; the moments lower that metal by about 40 meV per Y atom) and α-rhombohedral B.", "Another structure of this formula, one from Alexandria in space group Cmcm, lies 79 meV per atom below the crystal. That structure has a formation energy of −0.454 eV per atom and 18.4 Å³ per atom, and is listed with 4 atoms in its primitive cell. On its own mesh of k-points, that structure's gap is zero in r²SCAN."]}, "run_times": {"relaxation_and_ground_state": ["The learned potential PET-MAD, first guess at the structure, which DFT may not use (16 atoms): 13 s on 4 vCPUs (AMD EPYC).", "r²SCAN single point, 5 runs (16 atoms): from 9 s (108 k-points, light settings) to 21 s (108 k-points, spin-polarised, light settings) on 4 vCPUs (AMD EPYC), summing to 83 s.", "r²SCAN single point, 7 runs (spin-polarised): from 10 s (16 atoms, 162 k-points, light settings) to 35 s (32 atoms, 54 k-points, light settings) on 16 vCPUs, summing to 2.7 min.", "r²SCAN relaxation, 2 runs (16 atoms, 126 k-points, 6 steps): 8 s and 25 s (spin-polarised) on 16 vCPUs.", "r²SCAN single point with band energies (16 atoms, 288 k-points, bands at 108 k-points, spin-polarised): 28 s on 16 vCPUs (Intel Xeon).", "Together these used 65 vCPU-minutes."]}}